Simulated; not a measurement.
{"formula": "CsLiCrO4", "space_group": "P2_1/c", "property": "relaxed structure and formation energy", "method": {"name": "r²SCAN", "program": "dft", "known_error": "On oxides and halides in our tests, it missed measured formation enthalpies by 0.07 eV per atom and volumes by 1% on average. Its competing phases and elements may have used any of our builds. Put on one zero, their energies agreed within 0.13 meV per atom in nine of ten, but about one magnetic run in fifty ended in another state."}, "notes": ["The hull is built from a list of measured and predicted phases of these elements, in the same method. Most of those were relaxed by a learned potential and then loosely by DFT, which in a few left the potential's cell as it was.", "In our tests the cohesive energies of 22 transition metals missed by 0.4 eV per atom on average, and a compound carries its elements' errors in proportion.", "A label such as O1 counts that element's sites, in the structure's order.", "The formation energy is relative to bcc Cs, bcc Li, antiferromagnetic bcc Cr and O₂ molecules.", "In a chromate or an alkali metal's vanadate, the gap in r²SCAN can be too wide, as four were by 15 to 23% in our tests."], "values": {"formation_energy_eV_per_atom": -2.17, "energy_above_hull_meV_per_atom": 0, "cohesive_energy_eV_per_atom": 4.61, "band_gap_eV": 3.35, "gap_is_direct": false, "least_direct_gap_eV": 3.38, "density_g_per_cm3": 3.47, "volume_Å3_per_atom": 17.51, "magnetic_order": "none", "dimensions_of_bonding": 3, "is_polar": false, "nearest_neighbours_Å": {"Cr–O": 1.63, "Li–O": 1.92, "Cs–O": 3.03}, "neighbours": {"Cs": "10 O at 3.03 to 3.66 Å [2 more O at 3.85 to 3.94 Å]", "Li": "4 O (2 at 1.92, 1 at 1.93 and 1 at 1.94 Å) [LiO₄ tetrahedron, angles 105 to 112°]", "Cr": "4 O (1 at 1.63 and 3 at 1.64 Å) [CrO₄ tetrahedron]", "O1 and O3": "1 Cr at 1.64 Å, 1 Li at 1.92 Å and 2 Cs at 3.03 to 3.32 Å", "O2": "1 Cr at 1.63 Å, 1 Li at 1.93 Å and 3 Cs (1 at 3.30, 1 at 3.43 and 1 at 3.46 Å)", "O4": "1 Cr at 1.64 Å, 1 Li at 1.94 Å and 3 Cs (1 at 3.03, 1 at 3.53 and 1 at 3.66 Å)"}, "shortest_distances_of_other_pairs_Å": {"Li–Cr": 3.2, "Cs–Li": 3.68, "Cs–Cr": 3.77}, "lowest_mixture_of_other_formulas": [{"formula": "Cs2CrO4", "space_group": "Pnma", "share_of_atoms": 0.5, "formation_energy_eV_per_atom": -2.168, "structure_is_from": "the Materials Project"}, {"formula": "Li2CrO4", "space_group": "R-3", "share_of_atoms": 0.5, "formation_energy_eV_per_atom": -2.143, "structure_is_from": "the Materials Project"}], "energy_above_that_mixture_meV_per_atom": -15}, "structure": {"cell": {"a": 5.593, "b": 9.068, "c": 11.186, "beta": 120.21}, "sites": [["Cs", "4e", 0.0466, -0.0015, 0.274], ["Li", "4e", 0.3518, 0.1865, 0.0909], ["Cr", "4e", 0.3153, 0.7062, 0.5722], ["O", "4e", 0.0058, 0.7438, 0.949], ["O", "4e", 0.3334, 0.5264, 0.5793], ["O", "4e", 0.3699, 0.7293, 0.221], ["O", "4e", 0.4531, 0.2286, 0.4632]], "relaxed_in": "r²SCAN", "before_relaxation": {"source": "a calculated one from the Materials Project", "space_group": "P2_1/c", "cell": {"a": 5.73, "b": 9.139, "c": 11.395, "beta": 119.56}, "sites": [["Cs", "4e", 0.0473, 0.0022, 0.2803], ["Li", "4e", 0.3489, 0.1871, 0.0871], ["Cr", "4e", 0.3126, 0.7095, 0.5741], ["O", "4e", 0.0061, 0.7346, 0.9589], ["O", "4e", 0.324, 0.5283, 0.5754], ["O", "4e", 0.3793, 0.7304, 0.2257], ["O", "4e", 0.464, 0.2237, 0.4657]]}}, "notes_on_the_results": {"notes": ["DFT reaches this structure both by itself and after a learned potential has taken the relaxation's first steps. No distortion of lower symmetry was looked for, except any that an order of spins or orbitals brings, so the crystal may be unstable against one.", "Through its 4 O, Li shares corners with 4 Cr. Through its 4 O, Cr shares corners with 4 Li. That count leaves out Cs.", "Another structure of this formula, one from OQMD in space group F-43m, lies 2 meV per atom below the crystal, which counts as a tie, and its volume is about 9% larger.", "No moments survive from a start with parallel spins.", "The band gap is indirect, from the zone-boundary point k = (0.5, 0, −1) to a point near k = (0.15, 0, −0.16). The least direct gap lies at a point near k = (0.24, 0, −0.06). Here k is in the reciprocal axes of the conventional cell."]}, "run_times": {"relaxation_and_ground_state": ["The learned potential PET-OMat, first guess at the structure, which DFT may not use (28 atoms): 16 s on 4 vCPUs (Intel Xeon).", "r²SCAN single point, 3 runs (28 atoms): from 12 s (90 k-points) to 17 s (24 k-points, spin-polarised) on 16 vCPUs (AMD EPYC), summing to 42 s.", "r²SCAN relaxation, 2 runs (28 atoms): 11 s (12 k-points, 6 steps) and 15 s (24 k-points, 5 steps) on 16 vCPUs (AMD EPYC).", "r²SCAN single point with band energies, 3 runs (28 atoms, 24 k-points): from 8 s (bands at 10 k-points) to 18 s (bands at 74 k-points) on 16 vCPUs (AMD EPYC), summing to 38 s.", "Together these used 29 vCPU-minutes."]}}